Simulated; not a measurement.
{"formula": "Ca3In2As4", "space_group": "Pnnm", "property": "point defect", "of": {"defect": "C on As's site", "site": ["As", "4g", 0.2576, 0.5708, 0]}, "method": {"name": "HSE06 supercell at one k-point, with the atoms held where r²SCAN+rVV10 left them after a search in PBEsol, and corrected for its size", "program": "VASP 6.6.1, with our DFT code for the band gap and the permittivities, and pydefect 0.10.1 for the correction"}, "notes": ["Only the nearest neighbours are listed, so longer bonds may be left out.", "A shallow level's depth isn't the hybrid's own, since the model takes its mass and permittivity from the study in r²SCAN."], "caution": "Some of these results are doubtful; see the notes after them.", "values": {"host_band_gap_eV": 0.88, "stable_charges": [0, -1], "transition_levels": [{"charges": "0/-1", "above_valence_band_eV": 0.01, "below_conduction_band_eV": 0.86, "kind": "shallow acceptor"}]}, "structure": {"cell": {"a": 6.606, "b": 16.095, "c": 4.314}, "sites": [["Ca", "2a", 0, 0, 0], ["Ca", "4g", 0.2779, 0.1954, 0], ["In", "4g", 0.14, 0.4117, 0], ["As", "4g", 0.2289, 0.827, 0], ["As", "4g", 0.2576, 0.5708, 0]], "relaxed_in": "r²SCAN+rVV10", "starting_structure": "a calculated one from the Materials Project"}, "ground_state": {"method": "r²SCAN+rVV10", "program": "our DFT code", "energy_above_hull_meV_per_atom": 0, "magnetic_order": "none"}, "notes_on_the_results": {"notes": ["Charges from +1 to −1 were calculated, in a supercell of 72 atoms whose images lie 10.9 Å apart. There, at one mean-value k-point, away from Γ, VASP relaxed ten defect structures with PBEsol, and then, with r²SCAN+rVV10, the best at each charge that the defect held. A relaxation stops, often at its first step in the second functional, once it is predicted to gain under 4 meV more in the first or 8 meV in the second, and that gain is counted. One that runs out of steps may have up to 50 meV left. The size correction (after Kumagai and Oba) uses a static permittivity of 16 to 24 by axis. Of two sites it is on the one that is lowest at a charge of −1, by 0.41 eV in PBEsol. Its other charges were started only there, and on another site its levels may differ.", "VASP then ran HSE06 on two of the defect's structures and on the perfect cell, with the atoms held. Those are the states that were stable in r²SCAN or might become so, and the hybrid hasn't tested any other charge. The valence-band top is the perfect cell's highest level, moved by r²SCAN's step from its k-point to the true top, and the gap of 0.9 eV is HSE06's by our DFT code.", "As the Fermi level rises through the gap, the defect's charge goes from 0 to −1. (0/−1) is shallow: no deeper state of its hole was found, and a hydrogen-like model with a calculated band mass of 0.27 free-electron masses binds it by roughly 0.01 eV. No positive state was found to be stable in the gap.", "Counting from the valence-band top, the study from r²SCAN+rVV10's energies, in the same gap, has (0/−1) shallow, about 0.01 eV from the valence-band top by a hydrogen-like model.", "At a charge of −1, it has 2 In at 2.29 to 2.32 Å and 4 Ca at 2.68 to 2.71 Å, where As had 2 In at 2.64 to 2.68 Å and 4 Ca at 2.92 to 2.95 Å.", "The remaining notes are on the crystal's structure and ground state.", "Learned potentials relaxed some other structures of this formula and put them higher, and DFT didn't calculate them, so one may still be lower.", "At its size, the gap in r²SCAN+rVV10 is typically 20 to 40% too narrow, by our tests, and can be under half the real one."], "on_the_method": {"known_error": "Only two deep acceptors' levels were checked, which were 0.06 and 0.13 eV deeper than measured."}}, "run_times": {"this_property": ["Our DFT code, r²SCAN single point, 2 runs (18 atoms): 15 s (24 k-points) and 22 s (84 k-points) on 4 vCPUs (AMD EPYC).", "Our DFT code, r²SCAN single point with band energies (18 atoms, 48 k-points, bands at 90 k-points): 24 s on 16 vCPUs (AMD EPYC).", "Our DFT code, r²SCAN single point with band energies (18 atoms, 48 k-points, bands at 4 k-points): 20 s on 4 vCPUs (AMD EPYC).", "Our DFT code, HSE06 single point with band energies (18 atoms, 32 k-points, bands at 1 k-point): 1.9 min on 32 vCPUs (Intel Xeon).", "Our DFT code, r²SCAN single point with band energies (18 atoms, 64 k-points, bands at 4 k-points): 21 s on 4 vCPUs (AMD EPYC).", "Our DFT code, r²SCAN DFPT Γ-point phonons, permittivity and Born charges with their ground state (18 atoms, 84 k-points, further k-points of its own for the field's response): 8.8 min on 16 vCPUs (Intel Xeon).", "pydefect, finite-size charge corrections, 12 runs: 1 to 3 s each on 4 vCPUs, summing to 24 s.", "Its runs, timed or not, include those on the perfect crystal, and the semilocal search for the defect's structures."]}}